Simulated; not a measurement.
{"formula": "CuF2", "space_group": "Pbcn", "property": "band gap", "method": {"name": "HSE06, without phonons or spin–orbit coupling", "program": "dft", "known_error": "In our tests on 44 magnetic insulators of 3d metals, HSE06 missed the measured gap, mostly an edge of absorption, by 0.7 eV on average, and was usually too wide."}, "notes": ["HSE06's band edges were sought on its k-mesh, at points where the ground state's bands lie at or near their edges, and where its own levels pointed to a narrower gap. So a place that symmetry doesn't fix is usually taken from those bands, and is only rough.", "Excitations within a partly filled d shell can absorb light far below this gap.", "Coordinates of k are in the reciprocal axes of the conventional cell.", "The remaining notes are on the crystal's structure and ground state.", "r²SCAN can choose the wrong magnetic order, or give one to a crystal that really has none."], "values": {"band_gap_eV": 4.85, "gap_type": "indirect", "valence_top_at": "Γ", "conduction_bottom_at": "near k = (0.23, 0.5, 0)", "least_direct_gap_eV": 4.92, "least_direct_gap_at": "zone-boundary point k = (0.5, 0.5, 0.5)", "sizes_of_the_largest_moments_within_atomic_spheres_μB": {"Cu": 0.82}}, "measured": ["Measured on CuF2 (monoclinic distorted rutile, P21/c): ordered moment 0.75 μB (for Cu, neutron powder diffraction).", "Measured on CuF2 (P21/c): ordered moment 0.75 μB (for Cu, at 1.9 K, by neutron diffraction, on a powder)."], "structure": {"cell": {"a": 4.493, "b": 5.35, "c": 5.671}, "sites": [["Cu", "4c", 0, 0.1559, 0.25], ["F", "8d", 0.2433, 0.1006, 0.615]], "relaxed_in": "r²SCAN", "starting_structure": "a calculated one from the Open Quantum Materials Database"}, "ground_state": {"method": "r²SCAN", "program": "dft", "energy_above_hull_meV_per_atom": 7, "band_gap_eV": 1.47, "magnetic_order": "antiferromagnetic"}, "notes_on_the_results": {"notes": ["The remaining notes are on the crystal's structure and ground state.", "The crystal lies 7 meV per atom above another structure of this formula, a measured one (COD 1533167) in space group P2_1/c."]}, "run_times": {"this_property": ["HSE06 single point with band energies (12 atoms, 54 k-points, bands at 8 k-points, spin-polarised): 33 s on 16 vCPUs (AMD EPYC)."]}}